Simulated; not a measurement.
{"formula": "Y3ScO6", "space_group": "Ia-3", "property": "barrier to an ion's migration", "of": {"ion": "Y", "charge": 3, "mechanism": "vacancy", "path": "the easiest"}, "method": {"name": "HSE06 in a supercell, on paths from nudged elastic bands in the learned potential PET-MAD", "program": "The DFT code, with UPET 0.3.1 and ASE 3.30 for the paths", "known_error": "In our tests on 21 barriers of charged defects in insulators, nearly all of them vacancies, HSE06 missed the measured one by 0.16 eV on average and was too low in 17, where r²SCAN missed by 0.13 eV; none of those had a charge of over 2, for which supercells err more."}, "notes": ["The barrier is the least energy, above the lowest form of one isolated vacancy, at which the hops that were found join into an endless path. The energy to make the vacancy, its binding to other defects, and zero-point motion are left out.", "The supercell has 80 atoms and repeats every 10.4 Å, with the crystal's lattice held. The vacancy is made by removing Y³⁺, against a uniform background charge, so no polaron goes with it. A real vacancy may take a lower charge than that. The lattice is r²SCAN's, and HSE06's own could give another barrier. The potential has no notion of charge, so its own energies may be those of another charge.", "The potential's own values and the size corrections come from structures that the learned potential PET-MAD relaxed and DFT didn't. The potential was trained on r²SCAN, and has no notion of charge.", "Each energy has its own size correction, for the strain between the defect and its periodic copies, which the potential finds in a cell of 320 atoms. By a sum over point charges, the charge's interaction with its copies makes the barrier too high by about 1.4 eV divided by the static permittivity, which wasn't calculated.", "HSE06 samples the supercell's whole zone with one special k-point.", "The search follows a limited number of forms and hops, and can miss a lower path.", "Fixed settings of the search for hops, unless a run says otherwise: BFGS relaxes the defect's forms to 0.015 eV/Å or for 150 steps, whichever comes first. A band starts with 5 to 9 images between its ends, and has springs of 1 eV/Å² and the improved tangent. FIRE moves it to 0.3 eV/Å or for 25 steps, and then, with its top image climbing and looser limits for the others, to 0.04 eV/Å or for 80 steps. A band that passes a resting place is split there. A top image that hasn't settled is then moved on its own, by BFGS. A hop is given up if its ends relax to other places, if over 0.12 eV/Å is left on its top image, or if an atom jumps over 2.2 Å between images. In a larger cell BFGS relaxes each form and saddle to 0.01 eV/Å or for 110 steps, with a saddle kept from moving along its band. Any band still running 120 minutes into the search is stopped, and so is any relaxation at 180 minutes.", "Fixed settings of DFT's correction of a hop: it takes up to 10 quasi-Newton steps, which start from the potential's force constants and move no atom over 0.2 Å. They end once the next is predicted to change the energy by under 0.02 eV, or 0.06 after the last that is allowed, and that change is added. A saddle whose first forces reach 0.15 eV/Å (rms) is also tested by a step off it, if any step is left. HSE06 takes its own such steps after the semilocal functional's, from that one's geometry and force constants wherever it has settled the cell.", "The remaining notes are on the crystal's structure and ground state.", "The gap in r²SCAN is typically 20 to 30% too narrow, by our tests."], "caution": "Some of these results are doubtful; see the notes after them.", "values": {"barrier_by_its_own_sites_alone_eV": 2.3, "path_crosses_the_crystal": "in all three directions", "hops_calculated_in_DFT": [{"between": "two Y sites", "length_Å": 3.97, "saddle_above_the_lowest_form_eV": 2.3}], "neighbours_of_the_moving_ion": {"at_the_limiting_saddle": "3 O at 2.03 to 2.28 Å", "nearest_other_atom_there": "O at 2.86 Å", "nearest_O_there_had_they_not_moved": "1.81 to 2.24 Å", "nearest_O_when_it_is_on_its_lattice_site": "6 at 2.25 to 2.29 Å"}, "size_correction_in_the_barrier_eV": 0.0, "by_the_learned_potential_alone": {"barrier_by_its_own_sites_alone_eV": 2.13, "energies_along_the_limiting_hop_without_size_correction_eV": [0.0, 0.52, 1.42, 2.04, 1.9, 2.12, 1.64, 0.4, 0.01], "limiting_hop_bows_by_Å": 0.9}}, "structure": {"cell": {"a": 10.421}, "sites": [["Y", "24d", 0.2856, 0, 0.25], ["Sc", "8a", 0, 0, 0], ["O", "48e", 0.0921, 0.1357, 0.6277]], "relaxed_in": "r²SCAN", "starting_structure": "an ordered model of a disordered alloy, made by putting other elements into a structure from the Materials Project or the Crystallography Open Database and relaxing it with the learned potential PET-OMat"}, "ground_state": {"method": "r²SCAN", "program": "dft", "energy_above_hull_meV_per_atom": 29, "magnetic_order": "none"}, "notes_on_the_results": {"notes": ["Only hops between Y's own sites were tried, and the limiting one is 3.97 Å long, while Sc has like sites 3.43 Å from them. A path by way of those is probably lower, so this needn't be Y's real barrier. In three zinc-blende alloys, an ion's barrier by such long hops was 1.7 to 2.3 times that by short ones, at a composition where it had most of the sites.", "In the potential, and before any correction for the cell's size, the limiting hop has a resting place on the way, 0.23 eV below the saddle.", "For comparison, r²SCAN by the DFT code puts the limiting saddle 2.23 eV above the same form of the vacancy, with the same correction for the cell's size, where HSE06 has 2.30.", "On the vacancy as r²SCAN had relaxed it, HSE06 found forces of 0.07 eV/Å (rms), so small that the gain from relaxing was only estimated. On the saddle as r²SCAN had relaxed it, HSE06 found forces of 0.08 eV/Å (rms), and took 1 step, which moved atoms by up to 0.06 Å.", "In the supercell the potential has 2.12 eV for the saddle that limits its own easiest path, and on the same structures, with no atom moved, a second potential, PET-OMat, has 2.11 eV.", "The remaining notes are on the crystal's structure and ground state.", "The crystal lies 29 meV per atom above another structure of this formula, one built by analogy with a form of Ho₃ScO₆, in space group R-3."]}, "run_times": {"this_property": ["HSE06 single point, 4 runs: from 18 s (40 atoms, 2×2×2 k-mesh) to 59 s (79 atoms, 1 k-point, charged cell) on 16 vCPUs (AMD EPYC), summing to 3.1 min.", "r²SCAN single point, 5 runs: from 12 s (40 atoms, 2×2×2 k-mesh) to 27 s (79 atoms, 1 k-point, charged cell) on 4 vCPUs (AMD EPYC), summing to 2.0 min.", "The learned potential PET-MAD, relaxations and nudged elastic bands for a vacancy's hops (79 atoms, at least 2 paths, minima and saddles relaxed again with 319 atoms): 8.0 min on 16 vCPUs (AMD EPYC).", "The learned potential PET-MAD, finite-difference Hessian to precondition DFT's steps, 2 runs (79 atoms): 2.1 to 2.2 min each on 4 vCPUs (AMD EPYC).", "Together these used 3.4 vCPU-hours."]}}